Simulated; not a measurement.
{"formula": "Zr5Te4", "space_group": "I4/m", "property": "core-level binding energy in X-ray photoemission", "of": {"line": "Te 3d5/2"}, "method": {"name": "HSE06 without the valence electrons' spin–orbit coupling, with a core electron lifted to the Fermi level on one atom in a supercell of 27 atoms, and the valence electrons relaxed (ΔSCF)", "program": "dft", "known_error": "In our tests without moments, this calculation in HSE06 put 15 measured lines of elements past Ti too low by 0.4 to 2.8 eV, so only differences between one element's crystals should be set against measurements."}, "notes": ["The energies are the calculation's own, with no measured line to set their scale. In the supercell, the DFT code's search for a lower state of the electrons was off. Satellites, vibrations and surfaces are left out."], "structure": {"cell": {"a": 10.862, "c": 3.882}, "sites": [["Zr", "2a", 0, 0, 0], ["Zr", "8h", 0.3091, 0.3691, 0], ["Te", "8h", 0.0529, 0.2794, 0]], "relaxed_in": "r²SCAN", "starting_structure": "a measured one from the Crystallography Open Database"}, "values": {"binding_energy_from_the_fermi_level_eV": 570.15, "counted_from": "the Fermi level"}, "ground_state": {"method": "r²SCAN", "program": "dft", "energy_above_hull_meV_per_atom": 0, "magnetic_order": "none"}, "notes_on_the_results": {"notes": ["The same calculation in plain r²SCAN gives 572.83 eV. Part of that difference is the core's own, and alike in all of the element's crystals."]}, "run_times": {"this_property": ["HSE06 single point (9 atoms, 96 k-points): 94 s on 16 vCPUs (AMD EPYC).", "HSE06 ΔSCF core-level binding energy from a ground state and a spin-polarised core-hole run (27 atoms, 32 k-points): 30 min on 32 vCPUs (AMD EPYC).", "r²SCAN single point (9 atoms, 96 k-points): 9 s on 4 vCPUs (AMD EPYC).", "r²SCAN ΔSCF core-level binding energy from a ground state and a spin-polarised core-hole run (27 atoms, 32 k-points): 1.7 min on 16 vCPUs (AMD EPYC).", "Together these used 17 vCPU-hours."]}}